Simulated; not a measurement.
{"formula": "NiIrTeO6", "space_group": "P-31c", "property": "lattice thermal conductivity", "of": {"temperature_K": 600}, "method": {"name": "the phonons' Boltzmann equation with three-phonon, four-phonon and isotope scattering but none by electrons or spins, and wave-like tunnelling between branches, on forces from r²SCAN+U", "program": "The DFT code, phono3py 4.13 and FourPhonon 1.3, with our own scripts for the force constants", "known_error": "In our test on six metals, against the lattice's part in published calculations that have the electrons' scattering, three came within 15% and three were about 2 to 4 times too high, and four carbides and nitrides that we checked for their high values were 4 to 9 times too high."}, "notes": ["The crystal is taken as perfectly ordered, and any mixing of its elements on one kind of site, as in a solid solution, would usually lower the conductivity, and greatly if their masses differ widely.", "The conductivity is a mean over directions, for the perfect lattice as it is at 0 K, whether or not that survives to this temperature.", "The force constants were fitted to the forces in 78 randomly displaced supercells, without the long-range forces of Born charges, which need a gap.", "The strongest bonds set the cubic forces' share, which says little of a loosely held atom.", "The carriers' medians are weighted by the heat that each mode carries, and that of the free path needn't be the product of the other two. These medians follow whichever modes still carry the heat, so more scattering can raise them.", "Branches are counted from the lowest at each wavevector.", "The phonons' mesh has 405 wavevectors, and a listed mode's share of the heat is that of all its equivalent wavevectors together. The modes nearest Γ also stand for the longer waves that the mesh misses, so their shares, and those of the lowest frequencies, depend on the mesh.", "Tunnelling between branches is in the conductivity, and is left out of the shares of the heat and of the medians.", "The heat capacity and the diffusivity too are the vibrations' alone.", "The supercells' electrons are smeared by 0.2 eV, which weakens any anomaly that comes from the Fermi surface.", "Wavevectors q are in the reciprocal axes of the conventional cell.", "The values leave out spin–orbit coupling.", "The remaining notes are on the crystal's structure and ground state.", "The magnetic orders were compared without spin–orbit coupling, which is strong on Ir, and can change which is lowest.", "r²SCAN+U can choose the wrong magnetic order, or give one to a crystal that really has none."], "caution": "Some of these results are doubtful; see the notes after them.", "structure": {"cell": {"a": 5.147, "c": 8.687}, "sites": [["Ni", "2b", 0, 0, 0], ["Ir", "2c", "1/3", "2/3", 0.25], ["Te", "2d", "2/3", "1/3", 0.25], ["O", "12i", 0.0052, 0.349, 0.6311]], "relaxed_in": "r²SCAN+U (U = 2.4 eV on Ni)", "starting_structure": "a calculated one from the Alexandria database"}, "values": {"conductivity_W_per_m_K": 4.4, "conductivity_by_axis_W_per_m_K": {"a": 5.0, "b": 5.0, "c": 3.3}, "isotopically_pure_conductivity_W_per_m_K": 4.5, "conductivity_in_100_nm_grains_W_per_m_K": 3.3, "conductivity_by_axis_within_one_100_nm_grain_W_per_m_K": {"a": 3.7, "b": 3.7, "c": 2.6}, "frequency_below_which_heat_is_carried_in_100_nm_grains_cm-1": {"50%": 81, "90%": 235}, "percent_of_heat_by_the_lowest_three_branches_in_100_nm_grains": 54, "lattice_thermal_diffusivity_mm2_per_s": 1.3, "isochoric_heat_capacity_MJ_per_m3_K": 3.44, "heat_carriers": {"median_free_path_nm": 20, "median_speed_km_per_s": 2.9, "median_lifetime_ps": 6.0, "percent_of_heat_capacity_that_carries_half_the_heat": 0.87}, "frequency_below_which_heat_is_carried_cm-1": {"50%": 64, "90%": 176}, "percent_of_heat_by_frequency_cm-1": {"0 to 50": 28, "50 to 100": 44, "100 to 150": 16, "150 to 200": 3, "200 to 250": 2, "250 to 300": 2, "over 300": 5}, "percent_of_heat_by_branch": {"1": 20, "2": 25, "3": 18, "4": 8, "5": 9, "6": 6, "7 to 54": 14}, "modes_that_carry_the_most_heat": [{"branch": 3, "at": "q = (1/9, 0, 0)", "equivalent_wavevectors": 6, "frequency_cm-1": 52, "speed_km_per_s": 6.2, "lifetime_ps": 15, "percent_of_heat": 8.0}, {"branch": 2, "at": "q = (1/9, 0, 0)", "equivalent_wavevectors": 6, "frequency_cm-1": 29, "speed_km_per_s": 3.4, "lifetime_ps": 48, "percent_of_heat": 7.6}, {"branch": 1, "at": "q = (1/9, 0, 1/5)", "equivalent_wavevectors": 12, "frequency_cm-1": 33, "speed_km_per_s": 2.9, "lifetime_ps": 35, "percent_of_heat": 6.9}, {"branch": 3, "at": "q = (1/9, 0, 1/5)", "equivalent_wavevectors": 12, "frequency_cm-1": 62, "speed_km_per_s": 5.5, "lifetime_ps": 6.4, "percent_of_heat": 4.5}, {"branch": 2, "at": "q = (1/9, 0, 1/5)", "equivalent_wavevectors": 12, "frequency_cm-1": 34, "speed_km_per_s": 3.2, "lifetime_ps": 14, "percent_of_heat": 3.3}, {"branch": 3, "at": "q = (0, 0, 1/5)", "equivalent_wavevectors": 2, "frequency_cm-1": 35, "speed_km_per_s": 4.5, "lifetime_ps": 28, "percent_of_heat": 2.6}, {"branch": 5, "at": "q = (2/9, 0, 1/5)", "equivalent_wavevectors": 12, "frequency_cm-1": 106, "speed_km_per_s": 5.2, "lifetime_ps": 3.2, "percent_of_heat": 1.6}, {"branch": 1, "at": "q = (1/9, 0, 0)", "equivalent_wavevectors": 6, "frequency_cm-1": 23, "speed_km_per_s": 2.7, "lifetime_ps": 14, "percent_of_heat": 1.4}], "heat_capacity_weighted_anharmonic_linewidth_percent_of_frequency": 3.1, "cubic_forces_at_classical_thermal_displacements_percent_of_harmonic": 18, "four_phonon_percent_of_heat_carrying_phonons_scattering": 6, "tunnelling_percent_of_conductivity": 8}, "ground_state": {"method": "r²SCAN+U", "program": "dft", "energy_above_hull_meV_per_atom": 91, "magnetic_order": "ferrimagnetic", "kind_of_order_is_decided_in_this_method": false}, "notes_on_the_results": {"notes": ["The forces are those of the ferrimagnetic state that was calculated, at 0 K. Its spins or orbitals then have less symmetry than the crystal, so the fit averages the force constants over their domains, and misses the harmonic forces by 2.8%. Heat that the spins carry is left out, and so is their scattering of phonons. That scattering would lower the lattice's part, above all where the spins are disordered.", "In r²SCAN+U the crystal has no gap, or one of under 0.1 eV. Heat that electrons carry, which is most of a good metal's, is left out, and so is their scattering of phonons. In our test, InAs, InSb and black phosphorus, whose calculated gaps are under 0.1 eV, came within 13% of their measured conductivities. Cu, TiC and θ-TaN came within 15% of the lattice's part in published calculations that have that scattering, but W was 4 times as high. Al was about 2 to 3.5 times as high as published even without it. TiN, HfN, TaC and NbC, which were checked for their high values, were 4 to 9 times as high as published lattice parts.", "The conductivity would be 7% higher without four-phonon scattering, and unchanged in the relaxation-time approximation.", "Our own correction for the longest sound waves, which phono3py's mesh samples poorly, gives 14% of the conductivity.", "The grains' walls are taken to scatter every phonon. The conductivity in grains includes 0.36 W/(m K) of tunnelling, which was calculated again with the walls' scattering added to the modes' widths. The values by axis within one grain include tunnelling.", "Tunnelling isn't calculated again for the mean values without four-phonon scattering and with one isotope of each element, but is held at 0.36 W/(m K).", "By the fitted force constants, the lowest optical mode at Γ is 80 cm⁻¹, moving the atoms mostly perpendicular to c, with 49% of its kinetic energy on Ir, 32% on Te and 19% on O; and the lowest mode of the waves that double the cell, at A, is 53 cm⁻¹, moving the atoms mostly perpendicular to c, with 44% of its kinetic energy on Ir, 28% on Te and 20% on O. A mode can be low because its atoms are heavy, so these shares needn't show which atom is held most loosely.", "A separate calculation of its harmonic spectrum, by frozen waves, found no imaginary mode at its own wavevectors.", "The remaining notes are on the crystal's structure and ground state.", "The magnetic order is undecided, since the lowest states are too close to rank with confidence.", "The Ir ions lie on a symmetry axis and, by a rough count from the net moment, may have their d level partly filled. Uniform strains that split it led to no clearly lower state, but no run started from a Jahn–Teller distortion that alternates from ion to ion. So r²SCAN+U could have missed a gap that needs such a distortion, or an order of the orbitals or charges.", "The crystal comes out as a metal with its U, which suits insulators: a U favours moments, and an order of charges or orbitals that would open a gap can be missed.", "Spin–orbit coupling takes the ground state's density of states at the Fermi level from 0.31 to 0.41 per eV per atom."]}, "run_times": {"this_property": ["Drawing of randomly displaced supercells: 2 s on 4 vCPUs (Intel Xeon).", "r²SCAN+U single point, 82 runs (spin-polarised): from 32 s (54 atoms, 3×3×3 k-mesh) to 7.6 min (90 atoms, 48 k-points) on 16 vCPUs, summing to 3.0 h.", "phono3py and FourPhonon, phonon Boltzmann transport with three-phonon scattering and randomly sampled four-phonon processes, after a fit of force constants to given forces (18 atoms, 405 three-phonon q-points): 3.1 min on 16 vCPUs (Intel Xeon).", "Together these used 48 vCPU-hours."]}}